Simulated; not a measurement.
{"formula": "BaMn2(P2O7)2", "space_group": "P-1", "property": "magnetic ordering temperature, exchange couplings and magnons", "method": {"name": "r²SCAN+U (U = 1.7 eV on Mn) fit to collinear orders' energies, with a classical Monte Carlo", "program": "The DFT code and UppASD 6.0.2", "known_error": "On oxides and fluorides with a U it was mostly too low, and came within a quarter of the measured ordering temperature for 7 of 9 in our first test but only 1 of 11 in a second, where it gave 0.1 to 2 times the measured one, and it was far too high for a ferromagnetic iodide."}, "notes": ["The couplings are from the energies of collinear orders, with the relaxed crystal held. 16 runs were made, in cells of up to 42 atoms. The k-meshes have 24 to 36 points.", "The magnons are from linear spin-wave theory without anisotropy.", "The Curie–Weiss temperature is much rougher than an ordering temperature, and can have the wrong sign where couplings compete.", "A coupling's neighbours are the number of such pairs that an atom of its first site has, on average.", "With the same couplings, quantum spins S would have mean-field and Curie–Weiss temperatures (S + 1)/S times as large as these classical ones.", "With a U the couplings and magnons may still be too strong. Classical spins order too low, which can hide that in the temperature.", "The remaining notes are on the crystal's structure and ground state.", "In our tests on oxides, the gap in r²SCAN with a U missed measured ones by 0.5 eV on average, and was about as often too wide as too narrow.", "r²SCAN+U can choose the wrong magnetic order, or give one to a crystal that really has none."], "values": {"neel_temperature_K": 22, "mean_field_temperature_K": 32, "curie_weiss_temperature_K": 16, "model_keeps_the_order": true, "magnon_bandwidth_meV": 7.2, "fastest_magnon_speed_km_per_s": 1.3, "slowest_magnon_speed_km_per_s": 0.46, "mean_spins_with_what_they_induce_μB": {"Mn": 4.0}, "chief_couplings": [{"pair": "Mn–Mn", "distance_Å": 4.87, "neighbours": 1, "spins": "opposed", "J_meV": 0.08}, {"pair": "Mn–Mn", "distance_Å": 5.14, "neighbours": 1, "spins": "opposed", "J_meV": -1.28}, {"pair": "Mn–Mn", "distance_Å": 5.21, "neighbours": 1, "spins": "opposed", "J_meV": -0.5}, {"pair": "Mn–Mn", "distance_Å": 5.37, "neighbours": 1, "spins": "opposed", "J_meV": -0.31}, {"pair": "Mn–Mn", "distance_Å": 6.04, "neighbours": 2, "spins": "parallel", "J_meV": 1.7}, {"pair": "Mn–Mn", "distance_Å": 6.1, "neighbours": 2, "spins": "parallel", "J_meV": 1.38}]}, "structure": {"cell": {"a": 6.038, "b": 6.101, "c": 8.196, "alpha": 96.87, "beta": 100.2, "gamma": 105.08}, "sites": [["Ba", "1a", 0, 0, 0], ["Mn", "2i", 0.3798, 0.6918, 0.2324], ["P", "2i", 0.1764, 0.4697, 0.8028], ["P", "2i", 0.4797, 0.2448, 0.3356], ["O", "2i", 0.0726, 0.6872, 0.269], ["O", "2i", 0.2028, 0.647, 0.9546], ["O", "2i", 0.2558, 0.6036, 0.6566], ["O", "2i", 0.3164, 0.3664, 0.2372], ["O", "2i", 0.3288, 0.3059, 0.836], ["O", "2i", 0.4339, 0.0157, 0.2172], ["O", "2i", 0.4532, 0.2299, 0.5105]], "relaxed_in": "r²SCAN+U (U = 1.7 eV on Mn)", "starting_structure": "a guess, made by putting other elements into another crystal's structure, and relaxing or resizing it with learned potentials"}, "ground_state": {"method": "r²SCAN+U", "program": "dft", "energy_above_hull_meV_per_atom": 0, "magnetic_order": "antiferromagnetic"}, "notes_on_the_results": {"notes": ["They are fitted to E = −Σ J e·e over pairs of unit vectors, so a positive J favours parallel spins. There are 7 couplings, out to 6.1 Å, which take in those of longer bonds. Of the couplings, 1 is too small to tell from none, and taken as none. The fit misses the energies by 0.04 meV per spin, where those energies span 7.9 meV per spin.", "All of one atom's couplings add up to: Mn +8.18 meV. In such a sum each counts as positive where it favours this order. In the model, parallel spins lie 2.0 meV per spin above this order, with the structure held.", "In the model this order is stable against every small turn, so no spiral, canting or other order lies lower."]}, "run_times": {"this_property": ["r²SCAN+U single point, 16 runs (spin-polarised): from 10 s (21 atoms, 36 k-points) to 29 s (42 atoms, 3×3×3 k-mesh) on 16 vCPUs (AMD EPYC), summing to 5.5 min.", "UppASD, classical Heisenberg Monte Carlo temperature scan with the model's ground state and spin waves (2 spins and 8 couplings per cell, supercells of some thousands of spins): 21 s on 16 vCPUs (AMD EPYC).", "Together these used 94 vCPU-minutes."]}}